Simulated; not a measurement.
{"step": "CH3OH* → CH3O* + H*", "covered_by": "CH2CHCH2*, 2 in the cell, or 1.8 a nm²", "face": "Ir(211)", "about": "Part of a network of reactions for the thermal atomic layer deposition of Ir on itself. The slab was cut from the crystal at rev-vdW-DF2's lattice (a = 3.859 Å), and is 8.5 Å thick, with its lowest 50% of atoms held. It has (111) terraces three atoms wide, between (100) steps. In rev-vdW-DF2's tests of this slab with Cl, CO and an adatom, a finer k-mesh than the energies' moved an energy of adsorption by up to 0.008 eV (0.4%), a wider cell (where the site was the same) by 0.009 eV (0.5%), and more held layers by 0.02 eV (1.2%), where the percentages are of those energies' mean size.", "method": "Plane-wave PAW DFT in our DFT code. rev-vdW-DF2 made the structures and vibrations, from starts that learned potentials proposed, and r²SCAN+rVV10, optB88-vdW and RPBE are single points on those structures. optB88-vdW is close kin to rev-vdW-DF2, so their agreement shows little. RPBE has no dispersion, so it binds large fragments too weakly, to the slab and to each other. A star marks what is adsorbed. Energies are electronic, with no zero-point energy unless they say so. PET-MAD ran with D3 dispersion. The slab is Ir72, with its lowest 36 atoms held, in a cell of 1.09 nm² by 25 Å, with a dipole correction. Its k-mesh is 2×2 shifted for structures and 3×3 shifted for energies, which are extrapolated from a Gaussian smearing of 0.2 eV. Each energy had a search for lower electronic states. rev-vdW-DF2's also tested for a magnet, and the other methods have spin only where it found one. In a bond or a structure the slab's atoms are marked (s) and the layer's (l), and z is from the slab's highest atom under the layer alone. Atoms count as bonded within 1.22 times the sum of their covalent radii plus 0.1 Å, and hollows of different stacking aren't told apart. Wavenumbers are with the slab held still, so by the reduced mass the stretch of a bond to one of its atoms is too low, by up to about half where that atom is much the lighter. The layer is held still too, so the stretch of a heavy atom's bond to one of its light atoms can be several times too low. The layer's copies are spectators, and whatever the equation names is added to them. Every structure has that same count, which stay whole on the slab but are arranged anew, and its energy is taken against the layer alone, as its own search arranged it, which needn't be the lowest way. What is added can squeeze the spectators into the rest of a small cell, which can cost more than on a wide face at this coverage. Only a metal atom that is added, bare or in a complex, may bond to spectators, and not if one of its ligands is their like. Any other bond to one counts as another species, and so as another step. Whether such a layer would form, or last at a process's temperature, isn't tested here. Each reactant and product is at its lowest found, in a cell of its own with the whole layer.", "the_layer_alone_in_rev-vdW-DF2": {"copies_by_their_bonds": {"C to 1 Ir (×2); C to 2 Ir": 2}}, "search": "The learned potential PET-MAD began 18 scans and 40 guesses with the bonds half made, tried tops in 64 further arrangements of the spectators, and refined the lowest. DFT tried 3 of its lowest paths, and a lower one may exist. Moves between sites, of the spectators too, are taken to be faster than the step.", "known_errors": ["Against 15 barriers of small molecules on Ru, Rh, Ir and NiAl, derived from measurements (three are those of functionals that match molecular beams, one of them RPBE), the mean absolute error was 0.41 eV (46% of the mean size) in rev-vdW-DF2, 0.50 (55%) in r²SCAN+rVV10, 0.35 (39%) in optB88-vdW and 0.16 (18%) in RPBE. On average rev-vdW-DF2 put the 7 from the gas 0.56 eV (77%) too low, the 5 splittings on the surface 0.29 eV (31%) too low and the 3 recombinations 0.28 eV (22%) too high. In rev-vdW-DF2, 29 differences between them of over 0.2 eV (0.87 on average) were 58% off, and 86% had the right sign. So rev-vdW-DF2 missed our pass mark (0.2 eV and 25%, with differences under 50% off and 85% right in sign). RPBE met it. Trends between faces are barely tested. No measured case had a halogen, a precursor or a large ligand, or was on Mo or a silicide.", "That check is of clean faces. Among spectators only two values were checked, water's binding among O on Ru and CO's barrier to burning among O on Rh (with 0.44 of a layer, against the measured 0.5), and the mean absolute error was 0.18 eV (20% of the mean size) in rev-vdW-DF2, 0.33 (37%) in r²SCAN+rVV10, 0.18 (21%) in optB88-vdW and 0.27 (30%) in RPBE. These are too few for a pass.", "A lower arrangement may exist. A fragment that is no step's reactant has seldom had such a start.", "Of 161 random states and tops on covered faces, a search twice as long from another seed found one lower by over 0.1 eV for 29 (18%), by 1.12 eV at most, and only a higher one for 25. It found one for 1 of the 2 that had none.", "In 14 random cases with no spin in the narrower cells, VASP's r²SCAN+rVV10 gave the saddles' heights over their two ends within 0.008 eV of this program's on average (1.0% of their mean size), and 0.04 eV at worst."], "outcome": "The top is a saddle that was converged on DFT's forces, with a negative curvature along its mode. DFT relaxations from its two sides gave the structures before and after it. Those could stop at 0.05 eV/Å, so either may be a shelf and no true minimum.", "top_above_the_reactants_eV": {"covered": {"rev-vdW-DF2": 0.43, "r²SCAN+rVV10": 0.49, "optB88-vdW": 0.45, "RPBE": 0.44, "range": "0.06 eV, 13% of their mean size (0.06 eV without RPBE)"}, "clean": {"rev-vdW-DF2": 0.55, "r²SCAN+rVV10": 0.63, "optB88-vdW": 0.57, "RPBE": 0.58}}, "top_above_the_free_molecule_eV": {"covered": {"rev-vdW-DF2": -0.31, "r²SCAN+rVV10": -0.4, "optB88-vdW": -0.34, "RPBE": 0.46, "range": "0.86 eV, 228% of their mean size (0.09 eV without RPBE)", "signs": "differ, but only by RPBE's"}, "clean": {"rev-vdW-DF2": -0.36, "r²SCAN+rVV10": -0.48, "optB88-vdW": -0.36, "RPBE": 0.31}}, "top_above_the_products_eV": {"covered": {"rev-vdW-DF2": 1.21, "r²SCAN+rVV10": 1.36, "optB88-vdW": 1.21, "RPBE": 1.16, "range": "0.20 eV, 16% of their mean size (0.15 eV without RPBE)"}, "clean": {"rev-vdW-DF2": 1.32, "r²SCAN+rVV10": 1.5, "optB88-vdW": 1.32, "RPBE": 1.27}}, "reaction_energy_eV": {"covered": {"rev-vdW-DF2": -0.77, "r²SCAN+rVV10": -0.87, "optB88-vdW": -0.77, "RPBE": -0.72, "range": "0.15 eV, 19% of their mean size (0.10 eV without RPBE)", "signs": "agree"}, "clean": {"rev-vdW-DF2": -0.77, "r²SCAN+rVV10": -0.87, "optB88-vdW": -0.75, "RPBE": -0.69}}, "rise_of_the_top_from_the_clean_face_eV": {"rev-vdW-DF2": 0.05, "r²SCAN+rVV10": 0.09, "optB88-vdW": 0.02, "RPBE": 0.15, "range": "0.13 eV, of values near zero (0.07 eV without RPBE)", "signs": "too near zero to tell"}, "rates": {"about": "By transition-state theory, at kT/h over the highest in free energy of the top and the two sides, with no tunnelling, diffusion or count of equivalent paths. Where two fragments meet, a constant is per site, and is to be multiplied by both coverages. The adsorbate's atoms vibrate harmonically on a rigid slab, with imaginary modes and those under 50 cm⁻¹ raised to that, which understates the entropy of what is loosely bound. They leave out the layer's own vibrations and the entropy of its arrangements.", "°C": [200, 300, 400], "forward": {"rev-vdW-DF2_zero_point_change_to_the_top_eV": -0.19, "rev-vdW-DF2_prefactor_over_the_top_at_300_°C_per_s": "2.9e+12", "log10_rate_constant_per_s": {"rev-vdW-DF2": [9.8, 10.3, 10.7], "r²SCAN+rVV10": [9.2, 9.8, 10.2], "optB88-vdW": [9.7, 10.2, 10.6], "RPBE": [9.7, 10.2, 10.6], "range": [0.6, 0.5, 0.5], "range_without_RPBE": [0.6, 0.5, 0.5]}}, "backward": {"rev-vdW-DF2_zero_point_change_to_the_top_eV": -0.06, "rev-vdW-DF2_prefactor_over_the_top_at_300_°C_per_s": "1.1e+13", "log10_rate_constant_per_s": {"rev-vdW-DF2": [0.8, 3.0, 4.5], "r²SCAN+rVV10": [-0.8, 1.6, 3.4], "optB88-vdW": [0.7, 2.9, 4.5], "RPBE": [1.3, 3.4, 4.9], "range": [2.1, 1.8, 1.5], "range_without_RPBE": [1.6, 1.4, 1.1]}}, "from_the_gas": {"about": "Of an ideal gas that is trapped at every collision, and then either leaves or takes this step, on 15 sites a nm². It assumes a free way to where the path begins, which may be a ready hole in the layer, so the real chance may be orders of magnitude lower.", "collisions_per_site_and_s_at_10_Pa": [14000.0, 13000.0, 12000.0], "log10_chance_per_collision_if_the_way_in_is_free": {"rev-vdW-DF2": [-0.1, -0.3, -0.6], "r²SCAN+rVV10": [0.0, -0.1, -0.2], "optB88-vdW": [0.0, -0.2, -0.4], "RPBE": [-7.5, -6.8, -6.2], "range": [7.5, 6.7, 6.0], "range_without_RPBE": [0.1, 0.2, 0.4]}}}, "in_rev-vdW-DF2": {"apart": {"CH3OH*": "O to 1 Ir", "CH3O*": "O to 2 Ir", "H*": "H to 2 Ir"}, "along_the_path": {"before": {"eV_against_the_top_on_the_structures_mesh": -0.37, "parting_O5–H6_Å": 0.99, "bonded": "O to 1 Ir"}, "top": {"eV_against_the_top_on_the_structures_mesh": 0.0, "parting_O5–H6_Å": 1.36, "bonded": "O to 1 Ir; H to 1 Ir"}, "after": {"eV_against_the_top_on_the_structures_mesh": -0.65, "parting_O5–H6_Å": 2.83, "bonded": "O to 1 Ir; H to 1 Ir"}}, "at_the_top": {"bonds_to_the_slab_Å": {"O5–Ir(s)": [2.11], "H6–Ir(s)": [1.78]}, "own_bonds_Å": {"C1–H2": 1.1, "C1–H3": 1.1, "C1–H4": 1.1, "C1–O5": 1.43}, "bader_charge_e": -0.18, "bader_charges_e": {"C1": 0.46, "H2": 0.03, "H3": 0.01, "H4": 0.02, "O5": -0.93, "H6": 0.24}, "work_function_eV": {"the_layer_alone": 4.35, "with_it": 4.49}, "wavenumbers_cm-1": "1101i 83 118 164 203 230 386 772 956 1101 1126 1148 1401 1413 1421 2887 2956 2985", "to_the_nearest_spectators_Å": ["O5–H(l) 2.45", "H6–H(l) 2.87"], "structure_Å": "C1 0.00 0.00 2.26; H2 -0.07 0.93 1.66; H3 -0.10 0.24 3.33; H4 0.98 -0.46 2.06; O5 -1.05 -0.91 1.91; H6 -2.10 -0.25 1.36; Ir(s) -1.05 -1.78 -0.01; Ir(s) -3.18 -0.15 -0.06; H(l) 0.29 -2.85 2.56; H(l) -4.27 1.20 2.55"}}, "doubts": ["The barrier to getting through the layer from the gas has no estimate here, and may be what limits this step."], "run_times": ["a search for a fragment's layers with the learned potential PET-MAD (136 atoms): 4,141 s on 16 vCPUs (AMD EPYC).", "anneals by molecular dynamics, and relaxations with a learned potential, and not DFT (88 atoms): 62 s on one shared H100.", "relaxations with a learned potential, and not DFT (88 atoms): 2 s on one shared H100.", "rev-vdW-DF2 relaxation of a slab in our DFT code, 4 runs (88 atoms): 135 to 250 s each on 16 vCPUs (AMD EPYC).", "rev-vdW-DF2 single point on a slab in our DFT code, with a search for lower electronic states, 4 runs (88 to 94 atoms): 65 to 674 s each on 16 vCPUs (AMD EPYC, Intel Xeon).", "a search for a fragment's poses with the learned potential PET-MAD (78 atoms): 302 s on 16 vCPUs (Intel Xeon).", "a search for a step's saddles with the learned potential PET-MAD, 2 runs (78 to 94 atoms): 427 to 1,346 s each on 16 vCPUs (AMD EPYC, Intel Xeon).", "a search for a fragment's poses among spectators with the learned potential PET-MAD (94 atoms): 538 s on 16 vCPUs (Intel Xeon).", "rev-vdW-DF2 search for a saddle and its ends in our DFT code, with the learned potential PET-MAD choosing the steps (94 atoms): 1,114 s on 16 vCPUs (Intel Xeon).", "r²SCAN+rVV10 single point on a slab in our DFT code, with a search for lower electronic states, 2 runs (88 to 94 atoms): 190 to 243 s each on 16 vCPUs (AMD EPYC).", "optB88-vdW single point on a slab in our DFT code, with a search for lower electronic states, 2 runs (88 to 94 atoms): 123 to 225 s each on 16 vCPUs (Intel Xeon).", "RPBE single point on a slab in our DFT code, with a search for lower electronic states, 2 runs (88 to 94 atoms): 40 to 44 s each on 16 vCPUs (AMD EPYC).", "rev-vdW-DF2 force constants of an adsorbate by finite differences in our DFT code (94 atoms): 668 s on 16 vCPUs (AMD EPYC)."]}